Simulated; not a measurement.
{"formula": "Hf2NiPtCu2Al2", "space_group": "P-4m2", "property": "relaxed structure and formation energy", "method": {"name": "r²SCAN", "program": "dft", "known_error": "On alloys and other crystals with few anions or none in our tests, it missed measured formation enthalpies by 0.05 eV per atom and volumes by 1.5% on average. Its competing phases and elements may have used any of our builds. Put on one zero, their energies agreed within 0.13 meV per atom in nine of ten, but about one magnetic run in fifty ended in another state."}, "notes": ["A learned potential took the relaxation's first steps, and DFT finished it. No distortion of lower symmetry was looked for, except any that an order of spins or orbitals brings, so the crystal may be unstable against one.", "The values with spin–orbit coupling rest on a further run, with no atom moved. All the others leave it out.", "The hull is built from a list of measured and predicted phases of these elements, in the same method. Most of those were relaxed by a learned potential and then loosely by DFT, which in a few left the potential's cell as it was.", "In our tests the cohesive energies of 22 transition metals missed by 0.4 eV per atom on average, and a compound carries its elements' errors in proportion.", "The states at the Fermi level are averaged over about 0.1 eV.", "A label such as Cu1 counts that element's sites, in the structure's order.", "Our list of phases has no other structure of this formula, so none was compared."], "values": {"formation_energy_eV_per_atom": -0.647, "energy_above_hull_meV_per_atom": 38, "cohesive_energy_eV_per_atom": 5.4, "band_gap_eV": 0.0, "states_at_fermi_level_per_eV_per_atom": 0.36, "unenhanced_sommerfeld_coefficient_mJ_per_K2_per_mol_of_atoms": 0.85, "density_g_per_cm3": 11.03, "volume_Å3_per_atom": 14.9, "magnetic_order": "none", "formation_energy_with_spin_orbit_eV_per_atom": -0.646, "band_gap_with_spin_orbit_eV": 0.0, "states_at_fermi_level_with_spin_orbit_per_eV_per_atom": 0.37, "dimensions_of_bonding": 3, "is_polar": false, "nearest_neighbours_Å": {"Hf–Cu": 2.64, "Hf–Ni": 2.64, "Cu–Al": 2.66, "Ni–Al": 2.66, "Pt–Al": 2.71}, "neighbours": {"Hf": "2 Ni at 2.64 Å, 4 Cu (2 at 2.64 and 2 at 2.73 Å), 2 Pt at 2.73 Å and 6 Al (1 at 3.01, 4 at 3.09 and 1 at 3.24 Å)", "Ni": "4 Hf at 2.64 Å, 4 Al at 2.66 Å and 6 Cu (4 at 3.09 and 2 at 3.12 Å)", "Pt": "4 Al at 2.71 Å, 4 Hf at 2.73 Å and 6 Cu (4 at 3.09 and 2 at 3.12 Å)", "Cu1": "4 Hf at 2.64 Å, 4 Al at 2.66 Å, 4 Ni at 3.09 Å and 2 Pt at 3.12 Å", "Cu2": "4 Al at 2.71 Å, 4 Hf at 2.73 Å, 4 Pt at 3.09 Å and 2 Ni at 3.12 Å", "Al": "2 Ni at 2.66 Å, 4 Cu (2 at 2.66 and 2 at 2.71 Å), 2 Pt at 2.71 Å and 6 Hf (1 at 3.01, 4 at 3.09 and 1 at 3.24 Å)"}, "lowest_mixture_of_other_formulas": [{"formula": "HfPtAl", "space_group": "P-62c", "share_of_atoms": 0.315, "formation_energy_eV_per_atom": -1.118, "structure_is_from": "the Materials Project"}, {"formula": "Hf2Ni3CuAl2", "space_group": "P3m1", "share_of_atoms": 0.302, "formation_energy_eV_per_atom": -0.591, "structure_is_from": "OQMD"}, {"formula": "Hf6Cu16Al7", "space_group": "Fm-3m", "share_of_atoms": 0.239, "formation_energy_eV_per_atom": -0.364, "structure_is_by_analogy": true}, {"formula": "HfPtCu4", "space_group": "F-43m", "share_of_atoms": 0.12, "formation_energy_eV_per_atom": -0.426, "structure_is_from": "Alexandria"}, {"formula": "NiAl", "space_group": "Pm-3m", "share_of_atoms": 0.024, "formation_energy_eV_per_atom": -0.676, "structure_is_from": "the Materials Project"}], "energy_above_that_mixture_meV_per_atom": 38}, "structure": {"cell": {"a": 4.368, "c": 6.247}, "sites": [["Hf", "2g", 0, 0.5, 0.238], ["Ni", "1a", 0, 0, 0], ["Pt", "1c", 0.5, 0.5, 0.5], ["Cu", "1b", 0.5, 0.5, 0], ["Cu", "1d", 0, 0, 0.5], ["Al", "2g", 0, 0.5, 0.7564]], "relaxed_in": "r²SCAN", "before_relaxation": {"source": "a calculated one from the Open Quantum Materials Database", "space_group": "P-4m2", "cell": {"a": 4.398, "c": 6.257}, "sites": [["Hf", "2g", 0, 0.5, 0.2383], ["Ni", "1a", 0, 0, 0], ["Pt", "1c", 0.5, 0.5, 0.5], ["Cu", "1b", 0.5, 0.5, 0], ["Cu", "1d", 0, 0, 0.5], ["Al", "2g", 0, 0.5, 0.7556]]}}, "notes_on_the_results": {"notes": ["The formation energy is relative to hcp Hf, ferromagnetic fcc Ni, fcc Pt, fcc Cu and fcc Al.", "No lower state came from starting with parallel or opposed spins."]}, "run_times": {"relaxation_and_ground_state": ["The learned potential PET-OMat, first guess at the structure, which DFT may not use (8 atoms): 11 s on 4 vCPUs (AMD EPYC).", "r²SCAN single point, 9 runs: from 13 s (8 atoms, 256 k-points, light settings) to 43 s (16 atoms, 128 k-points, spin-polarised, light settings) on 4 vCPUs (AMD EPYC), summing to 4.0 min.", "r²SCAN single point (16 atoms, 128 k-points, spin-polarised, light settings): 19 s on 16 vCPUs (AMD EPYC).", "r²SCAN relaxation (8 atoms, 288 k-points, 5 steps): 20 s on 4 vCPUs (AMD EPYC).", "r²SCAN single point with band energies (8 atoms, 392 k-points, bands at 186 k-points): 34 s on 4 vCPUs (AMD EPYC).", "r²SCAN single point with density of states (8 atoms, 245 k-points, 1,960-point k-mesh for the density of states): 36 s on 4 vCPUs (AMD EPYC).", "r²SCAN+SOC single point with density of states (8 atoms, 245 k-points, 1,960-point k-mesh for the density of states): 38 s on 16 vCPUs (AMD EPYC).", "Together these used 38 vCPU-minutes."]}}